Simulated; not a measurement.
{"formula": "AgBr", "space_group": "Fm-3m", "property": "relaxed structure and ground state", "method": {"name": "r²SCAN", "program": "VASP 6.6.1", "in_general": "The crystal is relaxed with density functional theory in VASP, a plane-wave PAW code, using r²SCAN, a meta-GGA functional, with spin. DFT starts from a learned potential's guess (PET-MAD or PET-OMat) where that lies near the starting structure, and from the starting structure too where the guess goes far. A few collinear magnetic orders are tried wherever a moment survives, and the relaxation keeps the starting symmetry unless such an order lowers it. All this is at 0 K, for perfectly ordered crystals, without zero-point energy, spin–orbit coupling, a Hubbard U or long-range dispersion forces. VASP gives the energies, forces and stresses, and our own optimiser moves the atoms and the cell, with the stress corrected for the finite cutoff."}, "structure": {"cell": {"a": 5.785}, "sites": [["Ag", "4a", 0, 0, 0], ["Br", "4b", 0.5, 0.5, 0.5]], "relaxed_in": "r²SCAN", "starting_structure": "a measured one from the Crystallography Open Database", "before_relaxation": {"space_group": "Fm-3m", "cell": {"a": 5.772}, "sites": [["Ag", "4a", 0, 0, 0], ["Br", "4b", 0.5, 0.5, 0.5]]}}, "values": {"volume_Å3_per_atom": 24.2, "density_g_per_cm3": 6.44, "formation_energy_eV_per_atom": -0.458, "cohesive_energy_eV_per_atom": 2.55, "band_gap_eV": 1.28, "least_direct_gap_eV": 3.19, "magnetic_order": "none"}, "measured": ["Measured at an unlisted temperature: a = 5.772 Å (Hull and Keen, Physical Review B, 1999; COD 9011682). The relaxed volume is 0.7% larger."], "notes_on_the_results": {"notes": ["Relaxed AgBr: space group Fm-3m, 2 atoms in the primitive cell, 24.20 Å³ per atom, 6.44 g/cm³", "Neighbours: Ag has 6 Br at 2.89 Å [AgBr₆ octahedron]. Br has 6 Ag at 2.89 Å.", "Formation energy: −0.458 eV per atom, from fcc Ag (space group Fm-3m) and solid Br₂ (space group Cmce).", "Cohesive energy: 2.55 eV per atom, from free atoms. The elements' own are Ag 2.87, Br 1.32. These all leave out spin–orbit coupling, which usually lowers a free atom's energy more than a bound one's, and so would probably lower the crystal's cohesive energy by up to about 0.08 eV per atom.", "Magnetism: no moments survive from a start with parallel spins.", "Band gap (r²SCAN): 1.28 eV, indirect, from L to Γ. The least direct gap is 3.19 eV, at a point near k = (0.04, 0.04, 0). Here k is in the reciprocal axes of the conventional cell."]}, "run_times": {"this_calculation": ["VASP, r²SCAN single point, 2 runs (2 atoms): 21 s (5×5×5 k-mesh, spin-polarised, light settings) and 21 s (432 k-points) on 4 vCPUs (AMD EPYC).", "The learned potential PET-OMat, finite-difference Hessian to precondition DFT's relaxation (2 atoms): 10 s on 4 vCPUs (AMD EPYC).", "VASP, r²SCAN relaxation (2 atoms, 5×5×5 k-mesh, 3 steps): 50 s on 4 vCPUs (AMD EPYC).", "VASP, r²SCAN single point with band energies (2 atoms, 6×6×6 k-mesh, bands at 59 k-points): 35 s on 4 vCPUs (AMD EPYC).", "Together these used 9.1 vCPU-minutes."]}}